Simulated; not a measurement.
{"material": "amorphous SiO₂/largely crystalline HfO₂ with an oxide layer of 75% Zr and 25% Ti", "family": "dipole layers between amorphous silica and largely crystalline hafnia", "design": {"dopant": "Zr", "codopant": "Ti", "share": 25}, "added_cations_1e14_per_cm2": {"Ti": 1.81, "Zr": 5.44}, "method": "Learned potentials made this structure. NEP89 quenched the two films, and PET-MAD relaxed them, and then, with every mass set to 25 u, melted the middle of the stack at 5000 K, held it at 3200 K for 4.5 ps, cooled it to 1400 K in 9 ps and then to 100 K, and relaxed it. r²SCAN at 500 eV (PAW, Γ point, dipole correction) then relaxed it for up to 12 steps, towards 0.12 eV/Å. Atoms tagged 0 stayed where the potentials put them, and those tagged 2 moved as one body. The undoped stacks' and crystalline oxides' values were calculated beforehand in the DFT code, with the same PAW files. A threshold shift is the vacuum step of a blank, which is the same stack with a layer of HfO₂, less this stack's.", "check_against_measurements": "This method missed its check: for six elements, differences between mean shifts were 0.32 V off, where 0.25 was allowed and predicting no change gives 0.44. That supports a large change's direction, and not its size. The other quantities are unchecked. Measured with Ti alone, in other stacks: about +0.25 V for 1 nm of its oxide (Maeng et al., Applied Physics Letters 96, 082905, 2010). No measured shift was compared for Zr.", "limits": "There is no silicon channel, gate metal or fixed charge, and the layer was put at the interface by hand. The potentials have no explicit long-range electrostatics. PET-MAD's energies favour large dipoles more than r²SCAN's do, so it probably exaggerates differences between layers. The slab's free faces can set its gap. The melt's height is fixed by an assumed volume for each oxide, which the added thickness mostly repeats.", "note": "This is one small glass. Its step scatters from glass to glass by 0.6 to 1.2 V, depending on the layer, so only the mean of many is a prediction. A state's shares are as the DFT code divides it among the atoms, and another division would give other shares.", "zero_of_the_shifts": "The blank only adds HfO₂ to HfO₂, which should shift nothing, yet its vacuum step lies 0.26 ± 0.05 V from that of the stack with no layer, for an unknown cause. So the zero of these shifts is unsure by about that much, and those from the blank were mostly more negative than the measured ones. This layer's mean shift is negative from the blank and positive from the stack with no layer, so the calculation doesn't show which way it moves a threshold.", "threshold_shift_of_all_cells_V": {"mean": -0.047, "standard_error": 0.061, "cells": 127, "mean_from_the_stack_with_no_layer": 0.218}, "r2SCAN": {"vacuum_step_hafnia_less_silica_eV": -2.604, "slab_gap_eV": 3.747, "highest_filled_state_shares": {"O": 0.96, "Si": 0.02, "Hf": 0.0, "Ti": 0.01, "Zr": 0.01}, "lowest_empty_state_shares": {"O": 0.21, "Si": 0.02, "Hf": 0.02, "Ti": 0.73, "Zr": 0.03}, "threshold_shift_V": 1.104, "largest_force_left_eV_per_angstrom": 0.045, "dopants": {"Ti": {"effective_coordination_number": 4.1, "oxygen_bond_angstrom": 1.842, "share_of_its_oxygens_on_Si": 0.67, "share_of_its_oxygens_on_Hf": 0.33}, "Zr": {"effective_coordination_number": 4.76, "oxygen_bond_angstrom": 2.061, "share_of_its_oxygens_on_Si": 0.46, "share_of_its_oxygens_on_Hf": 0.54}}, "Si_O_Si_bridges": 37, "oxygens_on_one_Si": 22, "O_O_bonds": 0}, "structure_from_the_learned_potentials": {"cell_angstrom": [10.5, 10.5, 29.0], "elements": "O Si O O O O Si O O O Si O O O Si O O Si O Si O Si O O O Si O Si Si O Si Si O O O O Si O O O O O Si O O O O O Si Si Si Si O O O O O O O O Si O O Si Si Si O O Si O Si O O Hf O Hf Hf Hf Hf O Hf O Hf Hf O O Hf O Hf O Hf O Hf O O Hf O O O Hf O Hf O O O O O O O O O O Hf O O O O O O O O O O O Hf Hf Hf O Hf O O Hf O O O O Hf O Hf O Hf O O O Ti O Zr O Ti O O O Zr O O Zr Zr Zr O O Zr O O O O O O O", "tags": "010100001001101001000101011101000010001111011110110101011011111010010011112211221221121212112222111112212221122121222111122212211112121112222121111111111111111111111111", "positions_angstrom": [[2.121, 7.28, 5.134], [6.412, 8.389, 9.865], [10.264, 1.556, 7.869], [8.974, 2.967, 13.866], [2.691, 8.242, 7.623], [8.355, 8.876, 6.688], [4.831, 10.38, 6.018], [0.05, 10.174, 5.908], [1.843, 0.778, 14.076], [6.27, 8.581, 8.256], [0.687, 0.964, 6.645], [3.031, 7.622, 11.911], [5.87, 2.352, 14.39], [10.127, 7.461, 5.505], [1.522, 7.351, 11.434], [0.096, 8.623, 7.921], [5.405, 4.219, 6.284], [6.136, 5.327, 9.898], [1.073, 3.748, 7.474], [0.381, 2.865, 8.628], [3.674, 9.359, 5.439], [2.35, 1.768, 10.746], [3.021, 3.514, 5.611], [8.454, 7.939, 12.821], [0.8, 4.905, 5.15], [2.466, 8.384, 16.799], [7.613, 9.539, 16.531], [1.992, 2.27, 16.435], [0.868, 6.426, 5.718], [5.24, 4.809, 11.129], [1.425, 3.586, 5.898], [3.498, 0.993, 8.24], [4.831, 1.484, 5.543], [4.603, 10.494, 7.61], [7.46, 9.464, 10.462], [6.742, 6.724, 6.526], [9.913, 8.779, 6.458], [4.023, 2.496, 7.842], [3.26, 0.78, 9.807], [7.248, 4.148, 9.707], [9.567, 10.434, 12.858], [1.134, 3.48, 13.088], [6.857, 8.356, 6.77], [7.259, 7.302, 15.384], [1.181, 5.846, 11.919], [1.546, 2.721, 9.719], [6.789, 6.815, 10.207], [1.055, 6.288, 7.336], [3.315, 4.833, 15.037], [0.99, 5.051, 13.29], [1.317, 7.613, 8.226], [9.794, 8.841, 13.172], [0.813, 2.128, 5.495], [0.508, 8.346, 12.218], [2.126, 0.716, 7.388], [9.07, 4.427, 11.565], [8.731, 1.984, 10.832], [6.137, 9.443, 5.774], [9.678, 3.766, 9.151], [1.401, 7.402, 9.824], [4.383, 8.468, 12.12], [1.181, 1.03, 11.549], [2.043, 5.602, 14.44], [5.452, 5.758, 6.897], [8.609, 3.509, 10.306], [3.242, 7.932, 6.106], [4.287, 6.706, 6.29], [5.014, 8.716, 10.652], [4.372, 2.923, 6.299], [5.309, 5.519, 8.504], [8.763, 4.412, 13.126], [7.432, 1.96, 19.32], [4.148, 9.869, 20.222], [6.009, 3.304, 19.702], [2.484, 3.346, 21.845], [4.234, 4.76, 22.331], [5.91, 8.422, 16.53], [9.291, 3.102, 19.742], [4.234, 10.008, 22.344], [5.988, 5.872, 22.051], [5.769, 8.642, 19.728], [9.483, 3.343, 21.849], [0.734, 4.758, 22.331], [4.402, 5.946, 18.259], [4.346, 5.414, 16.177], [2.484, 0.62, 22.048], [9.698, 8.496, 19.729], [4.233, 8.634, 23.816], [6.705, 0.754, 15.253], [7.73, 3.385, 23.804], [2.409, 8.581, 19.826], [4.266, 4.647, 20.174], [9.485, 2.092, 23.433], [2.483, 8.594, 21.861], [4.23, 3.388, 23.802], [0.735, 10.006, 22.344], [5.647, 4.351, 18.039], [8.254, 1.629, 16.408], [4.257, 2.12, 19.551], [0.39, 5.795, 18.295], [6.186, 1.81, 11.632], [7.736, 4.758, 22.334], [0.733, 6.192, 23.862], [7.764, 9.439, 19.996], [4.234, 0.949, 23.861], [5.981, 3.348, 21.847], [5.981, 8.596, 21.861], [0.677, 4.274, 20.117], [4.472, 4.391, 14.02], [0.734, 0.948, 23.863], [0.737, 3.387, 23.802], [5.6, 9.87, 18.132], [2.484, 7.339, 23.44], [3.918, 7.65, 16.975], [7.739, 6.192, 23.865], [9.484, 0.615, 22.053], [5.986, 0.621, 22.051], [9.952, 5.816, 16.39], [0.505, 2.454, 15.856], [6.15, 7.273, 18.237], [4.076, 7.343, 19.742], [9.485, 5.87, 22.047], [9.482, 8.592, 21.86], [4.234, 6.193, 23.86], [4.086, 0.773, 18.038], [7.732, 10.006, 22.346], [5.984, 2.096, 23.432], [7.102, 10.464, 13.572], [2.594, 3.549, 19.644], [7.702, 4.392, 20.239], [0.772, 9.737, 20.269], [2.485, 2.097, 23.43], [5.436, 1.862, 16.979], [2.483, 5.872, 22.046], [1.18, 7.486, 17.165], [9.203, 6.953, 18.55], [5.618, 3.66, 15.958], [7.734, 0.947, 23.866], [9.486, 7.338, 23.44], [0.734, 8.634, 23.816], [5.986, 7.341, 23.442], [2.461, 5.139, 18.331], [7.729, 8.632, 23.818], [2.408, 8.88, 15.274], [7.097, 7.021, 13.546], [9.741, 4.012, 18.034], [8.364, 0.515, 18.073], [2.17, 2.312, 18.083], [3.248, 10.293, 14.559], [3.362, 2.555, 11.72], [9.954, 5.29, 13.873], [3.978, 9.807, 12.944], [7.647, 0.497, 11.714], [5.466, 7.613, 13.043], [2.633, 9.554, 17.985], [9.333, 3.813, 16.009], [0.341, 1.639, 13.207], [9.317, 7.867, 16.465], [10.01, 8.579, 14.772], [0.91, 7.187, 19.808], [5.062, 3.233, 12.349], [2.982, 0.966, 16.243], [9.712, 9.381, 17.9], [7.444, 4.264, 15.962], [7.348, 5.194, 13.331], [2.911, 3.462, 15.815], [5.054, 9.96, 15.495], [9.867, 1.386, 18.995]]}, "structure_after_r2SCAN": {"cell_angstrom": [10.5, 10.5, 29.0], "elements": "O Si O O O O Si O O O Si O O O Si O O Si O Si O Si O O O Si O Si Si O Si Si O O O O Si O O O O O Si O O O O O Si Si Si Si O O O O O O O O Si O O Si Si Si O O Si O Si O O Hf O Hf Hf Hf Hf O Hf O Hf Hf O O Hf O Hf O Hf O Hf O O Hf O O O Hf O Hf O O O O O O O O O O Hf O O O O O O O O O O O Hf Hf Hf O Hf O O Hf O O O O Hf O Hf O Hf O O O Ti O Zr O Ti O O O Zr O O Zr Zr Zr O O Zr O O O O O O O", "tags": "010100001001101001000101011101000010001111011110110101011011111010010011112211221221121212112222111112212221122121222111122212211112121112222121111111111111111111111111", "positions_angstrom": [[2.121, 7.28, 5.134], [6.275, 8.358, 9.866], [10.264, 1.556, 7.869], [8.638, 3.002, 13.802], [2.691, 8.242, 7.623], [8.355, 8.876, 6.688], [4.831, 10.38, 6.018], [0.05, 10.174, 5.908], [1.402, 0.761, 13.956], [6.27, 8.581, 8.256], [0.687, 0.964, 6.645], [2.83, 7.57, 11.948], [5.529, 2.356, 14.349], [10.127, 7.461, 5.505], [1.332, 7.325, 11.429], [0.096, 8.623, 7.921], [5.405, 4.219, 6.284], [6.083, 5.304, 9.905], [1.073, 3.748, 7.474], [0.381, 2.865, 8.628], [3.674, 9.359, 5.439], [2.298, 1.722, 10.718], [3.021, 3.514, 5.611], [8.212, 7.898, 12.776], [0.8, 4.905, 5.15], [2.046, 8.4, 16.697], [7.15, 9.587, 16.503], [1.65, 2.294, 16.318], [0.868, 6.426, 5.718], [5.124, 4.797, 11.094], [1.425, 3.586, 5.898], [3.498, 0.993, 8.24], [4.831, 1.484, 5.543], [4.603, 10.494, 7.61], [7.26, 9.475, 10.497], [6.742, 6.724, 6.526], [9.913, 8.779, 6.458], [4.023, 2.496, 7.842], [3.274, 0.78, 9.81], [7.179, 4.101, 9.702], [9.314, 10.376, 12.747], [0.831, 3.463, 12.982], [6.857, 8.356, 6.77], [6.956, 7.336, 15.355], [0.941, 5.818, 11.849], [1.56, 2.743, 9.71], [6.695, 6.804, 10.25], [1.055, 6.288, 7.336], [3.011, 4.844, 14.948], [0.698, 5.033, 13.216], [1.317, 7.613, 8.226], [9.549, 8.798, 13.131], [0.813, 2.128, 5.495], [0.295, 8.296, 12.225], [2.126, 0.716, 7.388], [8.884, 4.539, 11.538], [8.752, 2.03, 11.029], [6.137, 9.443, 5.774], [9.652, 3.706, 9.202], [1.327, 7.415, 9.823], [4.147, 8.483, 12.072], [1.066, 0.935, 11.379], [1.734, 5.599, 14.368], [5.452, 5.758, 6.897], [8.549, 3.51, 10.333], [3.242, 7.932, 6.106], [4.287, 6.706, 6.29], [4.83, 8.64, 10.608], [4.372, 2.923, 6.299], [5.309, 5.519, 8.504], [8.489, 4.45, 13.075], [7.009, 1.952, 19.228], [3.679, 9.847, 20.166], [5.566, 3.263, 19.633], [2.012, 3.307, 21.774], [3.762, 4.721, 22.26], [5.48, 8.427, 16.444], [8.846, 3.119, 19.664], [3.762, 9.968, 22.274], [5.516, 5.833, 21.98], [5.302, 8.63, 19.642], [9.011, 3.303, 21.778], [0.262, 4.718, 22.26], [3.975, 5.941, 18.193], [3.978, 5.424, 16.137], [2.012, 0.581, 21.978], [9.233, 8.478, 19.656], [3.761, 8.594, 23.745], [6.337, 0.736, 15.195], [7.258, 3.346, 23.733], [1.944, 8.591, 19.735], [3.811, 4.627, 20.108], [9.013, 2.052, 23.362], [2.011, 8.555, 21.79], [3.758, 3.349, 23.731], [0.263, 9.967, 22.274], [5.22, 4.337, 17.994], [7.89, 1.649, 16.339], [3.822, 2.096, 19.498], [-0.024, 5.79, 18.214], [6.09, 1.924, 11.573], [7.264, 4.719, 22.263], [0.262, 6.153, 23.791], [7.299, 9.423, 19.938], [3.763, 0.91, 23.79], [5.509, 3.309, 21.776], [5.51, 8.556, 21.79], [0.236, 4.263, 20.06], [4.219, 4.462, 13.971], [0.263, 0.909, 23.792], [0.265, 3.347, 23.731], [5.095, 9.82, 18.046], [2.012, 7.3, 23.369], [3.488, 7.655, 16.888], [7.268, 6.153, 23.794], [9.012, 0.576, 21.982], [5.514, 0.581, 21.98], [9.55, 5.821, 16.321], [0.156, 2.539, 15.837], [5.702, 7.261, 18.169], [3.598, 7.34, 19.655], [9.013, 5.831, 21.976], [9.01, 8.552, 21.789], [3.762, 6.154, 23.789], [3.653, 0.785, 17.94], [7.261, 9.966, 22.276], [5.512, 2.057, 23.361], [6.844, 10.477, 13.528], [2.157, 3.531, 19.564], [7.233, 4.382, 20.178], [0.304, 9.721, 20.204], [2.013, 2.057, 23.359], [5.051, 1.843, 16.93], [2.011, 5.833, 21.975], [0.771, 7.49, 17.084], [8.774, 6.944, 18.466], [5.254, 3.661, 15.928], [7.262, 0.908, 23.795], [9.014, 7.299, 23.369], [0.262, 8.594, 23.745], [5.514, 7.302, 23.371], [2.028, 5.113, 18.251], [7.258, 8.593, 23.747], [2.025, 8.897, 15.169], [6.829, 7.039, 13.517], [9.325, 4.02, 17.971], [7.989, 0.536, 17.996], [1.84, 2.31, 17.966], [2.841, 10.316, 14.425], [3.214, 2.479, 11.805], [9.686, 5.3, 13.837], [3.669, 9.844, 12.827], [7.44, 0.519, 11.706], [5.216, 7.686, 13.053], [2.185, 9.568, 17.887], [8.964, 3.8, 15.927], [0.021, 1.629, 12.869], [8.914, 7.848, 16.398], [9.681, 8.599, 14.745], [0.464, 7.182, 19.726], [4.901, 3.265, 12.349], [2.598, 0.963, 16.11], [9.282, 9.371, 17.846], [7.066, 4.268, 15.923], [7.068, 5.212, 13.282], [2.617, 3.439, 15.675], [4.675, 9.95, 15.378], [9.472, 1.407, 18.959]]}, "run_times": ["melt and quench of 2 cells with the learned potential PET-MAD, 64 runs (168 atoms): 2,771 to 4,837 s each on 4 vCPUs (AMD EPYC, Intel Xeon).", "r²SCAN relaxation, 128 runs (168 atoms): 106 to 725 s each on 16 vCPUs (AMD EPYC, Intel Xeon).", "HSE06 single point, 4 runs (168 atoms): 511 to 561 s each on 16 vCPUs (AMD EPYC)."]}